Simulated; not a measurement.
{"formula": "Sc6PdP2Se3", "space_group": "C2/m", "property": "Bader charges", "method": {"name": "r²SCAN, with Bader's analysis of the density", "program": "our DFT code", "known_error": "In our tests on over 100 crystals, our DFT code's and VASP's mean charges of an element differed by 0.01 e in the median, and by about 0.3 e at most, in perchlorates, where our DFT code's match a calculation with all the electrons."}, "notes": ["A Bader charge is not an oxidation state: in a salt it's usually smaller, and in an alloy it also counts how the atoms share the space.", "Our own script averages the atoms' charges, and gives any maximum of the density on a bond between two like atoms of a non-metal or metalloid to those atoms.", "Electrons between the atoms, as in an electride, count as an atom's unless the density has a maximum there."], "values": {"mean_charges_e": {"Sc": 1.65, "Pd": -1.74, "P": -1.91, "Se": -1.44}, "mean_basin_volumes_Å3": {"Sc": 11.1, "Pd": 29.1, "P": 27.6, "Se": 29.1}}, "structure": {"cell": {"a": 16.749, "b": 3.788, "c": 7.718, "beta": 103.64}, "sites": [["Sc", "4i", 0.1676, 0, 0.0996], ["Sc", "4i", 0.1728, 0, 0.5715], ["Sc", "4i", 0.4944, 0, 0.7533], ["Pd", "2a", 0, 0, 0], ["P", "4i", 0.3331, 0, 0.6657], ["Se", "2c", 0, 0, 0.5], ["Se", "4i", 0.3338, 0, 0.1675]], "relaxed_in": "r²SCAN", "starting_structure": "a calculated one from the Alexandria database"}, "ground_state": {"method": "r²SCAN", "program": "our DFT code", "energy_above_hull_meV_per_atom": 77, "magnetic_order": "none"}, "run_times": {"this_property": ["Our DFT code, r²SCAN single point with Bader charges (12 atoms, 450 k-points): 36 s on 16 vCPUs (Intel Xeon)."]}}